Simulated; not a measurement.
{"material": "amorphous Hf₅₄Sc₂₅Zr₂₁ oxide", "nominal_atomic_percent": {"Hf": 18.78, "O": 65.22, "Sc": 8.7, "Zr": 7.3}, "how_its_cells_were_made": "The learned potential PET-MAD-S 1.6 cooled 6 melts of about 100 atoms (starting temperature 4200 to 4500 K) at 93 to 98 K/ps, with its pressure corrected to DFT's, to 45% of their starting temperature, and then to 300 K in a few ps. VASP, in r²SCAN+rVV10 without spin, then relaxed each glass's atoms and volume at 0 K. Springs kept the hot anions from pairing. So fast a quench leaves more disorder than a real glass has, and the composition may really crystallise or unmix.", "cell": "Number 5 of 6. One cell's values scatter about the glass's.", "atoms_in_the_cell": {"Hf": 18, "O": 65, "Sc": 10, "Zr": 7}, "structure": {"method": "A learned potential's quench, last relaxed in r²SCAN+rVV10 by our DFT code.", "cubic_cell_side_angstrom": 10.637, "positions_angstrom": {"Hf": [[8.64, 10.6, 3.75], [7.36, 2.05, 5.78], [9.07, 7.11, 9.06], [8.78, 1.57, 0.75], [0.68, 9.07, 6.37], [3.21, 10.0, 8.27], [6.24, 5.49, 0.43], [0.55, 6.56, 1.01], [1.49, 4.96, 5.04], [0.21, 0.69, 8.95], [3.72, 2.6, 4.89], [0.44, 3.68, 10.3], [9.43, 5.23, 6.13], [9.62, 7.58, 3.82], [0.44, 9.71, 0.89], [8.01, 3.55, 8.38], [3.85, 2.61, 10.56], [5.86, 7.99, 8.58]], "O": [[7.43, 1.72, 7.83], [5.33, 1.74, 5.83], [5.53, 6.81, 6.94], [9.52, 1.8, 2.67], [10.52, 7.8, 7.81], [0.87, 2.52, 8.51], [0.68, 5.1, 6.99], [2.33, 3.69, 3.52], [6.78, 0.85, 3.64], [6.51, 4.38, 9.34], [3.1, 5.75, 7.32], [7.24, 7.16, 10.11], [5.03, 3.88, 0.94], [9.2, 10.2, 1.71], [2.35, 5.97, 1.55], [0.61, 8.27, 2.31], [4.91, 6.53, 1.59], [1.56, 0.21, 2.17], [1.64, 7.58, 10.26], [10.53, 3.87, 1.61], [1.1, 1.38, 4.37], [1.69, 0.26, 7.12], [10.08, 5.6, 10.17], [7.7, 3.26, 1.4], [9.94, 0.04, 7.22], [4.85, 6.34, 9.55], [8.62, 5.51, 7.93], [3.97, 0.8, 9.56], [4.41, 4.25, 5.89], [10.09, 9.4, 4.72], [6.8, 4.06, 6.67], [9.84, 6.15, 2.47], [6.25, 8.93, 1.4], [4.2, 8.8, 9.64], [4.74, 8.8, 4.16], [1.79, 4.9, 9.54], [2.72, 6.29, 4.32], [4.93, 3.54, 3.52], [4.51, 1.35, 1.45], [6.51, 9.81, 9.49], [7.9, 8.6, 3.56], [10.35, 4.16, 4.46], [7.33, 10.52, 5.91], [8.25, 5.95, 4.65], [9.72, 8.19, 0.09], [7.44, 3.38, 4.09], [6.92, 0.83, 0.83], [0.18, 1.33, 0.37], [3.78, 0.68, 4.14], [2.18, 8.86, 4.98], [7.83, 8.31, 7.91], [2.01, 3.09, 6.01], [9.05, 0.04, 9.74], [4.8, 9.51, 7.08], [4.0, 3.43, 8.7], [5.17, 6.31, 4.17], [3.57, 9.11, 1.51], [9.2, 2.89, 9.81], [2.11, 2.88, 0.73], [9.16, 1.37, 5.08], [1.47, 10.07, 9.71], [0.09, 6.76, 5.28], [2.38, 8.3, 7.43], [7.28, 5.72, 2.15], [9.29, 3.23, 6.7]], "Sc": [[5.42, 10.4, 5.28], [3.9, 7.41, 5.58], [3.75, 5.27, 2.83], [7.9, 9.23, 0.34], [7.9, 10.35, 7.89], [6.19, 4.82, 4.85], [3.51, 7.35, 0.37], [2.26, 3.92, 7.84], [1.58, 6.68, 8.37], [6.14, 7.64, 2.97]], "Zr": [[0.95, 2.2, 2.5], [2.87, 9.74, 3.34], [5.06, 4.96, 7.78], [0.22, 1.81, 6.03], [6.13, 2.32, 2.33], [5.06, 10.27, 0.41], [8.81, 4.39, 2.84]]}}, "density": {"method": "The volume that VASP's r²SCAN+rVV10 gave after the learned potential's quench.", "known_error": "It was 4% from the measured density (root mean square) in 45 oxide glasses and dense films.", "g_per_cm3": 7.37}, "thermal_conductivity": {"method": "Calculated by the harmonic theory of Allen and Feldman, in r²SCAN+rVV10 without spin, by our plane-wave PAW DFT code. That relaxed the cell's atoms again at its volume, to 0.003 eV/Å, and found its force constants by perturbation theory, at 500 eV and Γ. They were interpolated to 4×4×4 wavevectors, with the long-ranged forces of the Born charges. A mode's diffusivity sums its couplings to the others by the heat flux, and we gave that sum's delta function a Gaussian's standard deviation of 1.2 meV, which is four spacings of the lower half of the modes. The modes have Bose–Einstein statistics, and the structure is frozen at every temperature. Anharmonicity, the long free paths of sound waves, any electrons' heat and a film's interfaces are left out.", "known_error": "It usually reads low, and it failed its check on films. For about 55 bulk oxide glasses at room temperature, it gave a median 0.8 of the measured value, and 0.65 to 1.1 for eight in ten. About a quarter of those were measured as diffusivities, which we multiplied by our own heat capacities. For 19 oxide and nitride films the median was 0.8 too, but that range was 0.5 to 1.6, and it predicted the changes between one laboratory's films no better than assuming none. In–Zn and In–Ga–Zn oxides read 0.45 to 0.75, and no oxide of Hf or Zr could be checked. Other temperatures are nearly unchecked, and the cold values can be much lower still, as Si₃N₄'s was at 100 K.", "cautions": ["Some of these results are doubtful; see the notes after them."], "at_300_k_w_per_m_k": 0.95, "along_x_y_and_z_at_300_k_w_per_m_k": [0.934, 0.955, 0.96], "by_temperature_w_per_m_k": {"100 K": 0.443, "150 K": 0.636, "200 K": 0.778, "250 K": 0.879, "300 K": 0.95, "400 K": 1.04, "500 K": 1.09, "600 K": 1.11}, "notes_on_the_results": {"cautions": ["In this cell, some interpolated modes away from Γ are imaginary, and are left out."]}}, "dielectric_response": {"method": "Perturbation theory in r²SCAN+rVV10 by our DFT code, on a shifted 2×2×2 mesh, with the ions' part from the harmonic modes at Γ. One soft mode can dominate that part in a cell.", "known_error": "These weren't themselves checked against measurements. In 356 oxide cells both constants were a median 2% above those of a method in VASP, whose static constant erred by about 25% against measured oxides. That one was 1.6 to 1.8 times too high for five of nine films with much La or Zr, and only 0.4 to 0.6 of the four highest measured constants, those of Nb₂O₅, SrTa₂O₆, LaLuO₃ and a bismuth borate.", "electronic_dielectric_constant": 4.54, "static_dielectric_constant": 29.7, "mean_born_charges_e": {"Hf": 4.95, "O": -2.53, "Sc": 3.88, "Zr": 5.21}}, "run_times": ["r²SCAN+rVV10 relaxation, perturbation theory with a field and Allen–Feldman sums in our DFT code (100 atoms): 750 s on 16 vCPUs (AMD EPYC)."]}